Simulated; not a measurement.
{"film": "W", "face": "W(110)", "precursor": "WF6", "co_reactants": ["H2O"], "about": "A calculated cycle of thermal atomic layer deposition (ALD), in growth on one face of the film itself, so it says nothing of nucleation on another material. Its values are calculated, and use a measurement only where they say so. The precursor and the process may never have been tried, and volatility wasn't calculated. * marks an adsorbed species, (g) a gas and (s) a solid. Formulas show which atoms are joined, and no multiple bonds.", "caveat": "In rev-vdW-DF2's tests of this slab with Cl, CO and an adatom, a finer k-mesh than the energies' moved an energy of adsorption by up to 0.04 eV (2.1%), a wider cell (where the site was the same) by 0.010 eV (0.5%), and more held layers by 0.02 eV (0.8%), where the percentages are of those energies' mean size.", "series": ["Thermal ALD on W(110) with H2O, in which the metal's precursor changes", "Thermal ALD on W(110) from WF6, in which the co-reactant changes", "Thermal ALD from WF6 and H2O, in which the film or its face changes"], "conditions": "WF6 at 10 Pa for 2 s, then H2O at 100 Pa for 10 s, each followed by 5 s in vacuum.", "method": {"slab": "The slab was cut from the crystal at rev-vdW-DF2's lattice (a = 3.172 Å), and is 6.7 Å thick, with its lowest 50% of atoms held.", "dft": "Plane-wave PAW DFT in our DFT code. Each adsorbed fragment and each step was calculated alone on a slab about 11 to 14 Å wide. Learned potentials proposed poses and paths, and rev-vdW-DF2 gave the structures and the adsorbates' harmonic vibrations. r²SCAN+rVV10, optB88-vdW and RPBE are single points on those. optB88-vdW is close kin to rev-vdW-DF2, so their agreement shows little. RPBE has no dispersion, and can leave a molecule unbound on those structures, which acts as a false barrier to its landing, so its kinetics means little for bulky precursors.", "network": "The steps were listed by rule: the loss of each ligand, the scissions of small fragments, chosen transfers of H and of ligands, and the ways to volatile products. A step outside that list may be faster. A metal complex or silane that any of our cycles doses is taken only in the pose in which it lands, even where a step makes it on the face. Some have a form that is lower by 0.2 to about 2 eV, so such a step can be far too slow.", "rates": "Harmonic transition-state theory, on the adsorbates' own modes less a saddle's lowest, with those under 50 cm⁻¹ raised to that, and ideal gases with their full entropy. There's no tunnelling, and equivalent paths count once. Diffusion and a molecule's landing in its adsorbed state are assumed to have no barrier. An atom joins or leaves a solid, with no barrier, as a bare adatom. On a flat face a lone one usually lies well above the solid, so the last ligand may leave more easily at a real step or island. A metal atom can also do so with one of the face's O, as at a kink, and in a further run with one halogen. Either can give etching, which may or may not be real. Where DFT's layers of a compound film's own elements, or of Al or Zn, gather into islands, atoms also pass straight between those and the solids, which can speed etching as well as growth, though a step's values are a lone adatom's. Other atoms first have to leave theirs.", "simulation": "Our own mean-field rate equations, with 15 sites a nm² and nothing fitted to measurements, ran from the clean face for up to 100 cycles. Residues can go on building up for thousands, so even a growth that isn't marked as still changing may later fall, or stop. By-products never return, one with a metal, Si or B but no C or H leaves no faster than its vapour pressure in that functional allows (where it isn't also a reactant, and the calculated solids and 100 Pa of O2 can make it up; RPBE's is often many powers of ten above the others', and can give false etching), and the face keeps its structure. In a cycle, residues stay on top and block the face, and a solid that their chemical potentials favour is only noted. The precursor was also run by itself, on the steps that all its cycles on this face share, and once more with its metal's carbides, nitrides, oxides and phosphides free to grow and one atomic layer of the film within reach. Any carbon of its own can also become graphite, with no barrier, in a third such run, and in no other. In those three its own O, and its N except on a nitride, are crowded as its other fragments are. No other solid has a surface of its own, so the model can miss the growth of an oxide that ends a real window. The cycles ended sooner only where they repeated exactly, or were very slow to integrate. Any others are marked as still changing if their deposit varied by over 5% plus 0.005 atoms a nm² in the last 30, unless they swing. A swing's mean can depend on the time steps. Bare foreign adatoms that are under 1e-20 a site name no solid, unless the face also holds islands of them, or bare carbon chains.", "crowding": "A fragment's binding weakens as in DFT's layers of it, or of one with the same two or more atoms other than H, and steeply beyond the densest, which a small cell can make too sharp for a large ligand. Any other, and NH3, is raised by the layer's spreading pressure times its van der Waals footprint, and if it's volatile by at most its binding. Any attraction in DFT's layers is left out, unless single atoms gather into islands. A gas with a calculated vapour pressure counts as volatile above 1e-4 Pa, a sharp switch that can itself start or stop the growth. Only this cycle's own layers lend their curves, so another cycle on this face may crowd the same fragment differently. A molecule that may lie on top of the layer takes almost no room, so one that evaporates slowly can pile up past a layer. A metal complex's saddle is raised as its reactants are, and any other by the mean of its two sides. There are no hydrogen bonds between unlike species, so NH3 and H2O are hindered too much. In 5678 of our rev-vdW-DF2 calculations of a fragment or a saddle in a layer of another, made after this rule was chosen, the mean rise was 0.52 eV, and 0.80 eV by this rule, whose mean error was 0.50 eV (77% of the rises' mean size). 40% of those layers were of O, CO, Cl or F, and 75% on pure metals. A full layer can jam, since a step's products need their whole size in it, which can give a false lack of growth. Growth can be very sensitive to those sizes: making one residue 7% smaller cut one cycle's a hundredfold, and giving fragments that differ only in H their own sizes, in place of one, moved some onsets by over 200 K, in several functionals alike. The model also assumes that H crowds only H, that bare metal atoms crowd only each other, that a co-reactant's own O, N, halogen, Si, B, Al or Zn species crowd only each other (but for O beside a halide or oxide precursor), and that all the rest crowd each other. In DFT's layers those groups do crowd each other. The assumption stands in for a real layer's defects and for reactions on top of it, so the groups' amounts can add up to more than a real face holds. One further run has a single group."}, "checks_against_measurements": ["This model missed our pass mark against published processes (70% of each outcome right, and temperatures within 50 K, better than guessing their median and 75% in order). So did an earlier version, whose cases guided its changes. It ran at its own doses, on flat faces, and is fitted to no case, but wasn't built blind to any. Growth counted, self-limited or not, at any temperature that the paper tried, unless one foreign solid stayed favoured. The figures are rev-vdW-DF2's. Its new cases are too few for a pass. Of 6 processes that grew the metal, it grew it in 3, but all of those are just old cases with one more dose. In 6 that grew an oxide or a nitride, it grew no metal, but nothing else either. For 7 precursors, its temperatures of decomposition were a mean 219 K from the published ones (42% of the absolute temperature; +162 K with its sign), or 120 K (23%; +40 K) if their carbon can become graphite, against 85 K for guessing their median. Many of the published ones are only upper bounds, and one is disputed. On the old cases, which are no test of the changes, it grew the metal in 19 of the 24 that did (RPBE in 4, and rev-vdW-DF2 in 2 if every adsorbate crowds every other), and wrongly in 3 of the 11 that didn't. It was off by 78 K (16%; +58 K) in 18 lowest reported temperatures of growth, against 47 K for guessing, and by 267 K (50%; +255 K) in 8 of decomposition, or 126 K (24%; +37 K) with graphite, against 86 K. Temperatures outside 50 to 650 °C count as those ends, and without graphite 9 of the 15 precursors didn't decompose below 650 °C. Most of the processes that grew the metal burn the ligands of Ru, Rh or Ir, and none confirms the model's growth from a chloride, or of a silicide or an aluminide.", "The model also missed our pass mark on published processes for Co, Cu, Ni, Pt, W and four nitrides, with no silicide or aluminide among them. They were listed beforehand, but the model was then changed after runs on closely related cycles, and a few weren't calculated. In rev-vdW-DF2 it grew the metal in 13 of 15 that did (7 if every adsorbate crowds every other, and 4 in RPBE), though two of those were only a Cu precursor's own decomposition. The count stayed at 13 until more of nitrogen's steps were added, which made it 14, but that came after these results had been seen, so the gain is no test. It grew the metal in just 2 of 12 more that had been set aside as poorer tests. It grew a conducting nitride in 2 of 10 that did, and only from 450 °C. Of 28 that gave an oxide, another nitride or nothing, it wrongly grew the conductor in 11 (4 with that crowding), and nothing in 14. With O₂ or O₃ as the only co-reactant, all 12 processes of Co, Cu, Ni and W really gave oxides, but it gave the metal in 7. It was off by a mean 122 K (23% of the absolute temperature; +89 K with its sign) in 11 lowest reported temperatures of growth, most of all on the nitrides, against 79 K for guessing their median. In 11 temperatures of decomposition, many only bounds and none on Cu or Ni, it was off by 264 K (51%; +264 K), or 135 K (26%; +84 K) with graphite, against 66 K. Those figures count as 650 °C the 2 that didn't grow below that, and the 7 that didn't decompose (1 with graphite).", "Against the tabulated enthalpies of 26 whole reactions of 12 precursors (halides, carbonyls and RuO₄), for each molecule of precursor, the mean absolute error was 1.57 eV (47% of the mean size) in rev-vdW-DF2, 1.59 (47%) in r²SCAN+rVV10, 1.94 (57%) in optB88-vdW and 1.76 (52%) in RPBE. Every one was too far uphill in every method, so the methods' spread doesn't show this error. VASP repeated three of them in all but RPBE, and was a further 0.05 to 0.36 eV uphill (2% to 13% of the error). In rev-vdW-DF2, 93 differences between them of over 0.3 eV (5.1 on average) were 15% off, and 95% had the right sign. So rev-vdW-DF2 missed our pass mark (0.5 eV and 15%). For 3 that burn two precursors' ligands, the mean absolute error was 5.53 eV (8.9% of the mean size) in rev-vdW-DF2, 4.46 (7.1%) in r²SCAN+rVV10, 5.67 (9.1%) in optB88-vdW and 4.88 (7.8%) in RPBE. So rev-vdW-DF2 missed our pass mark (the same).", "Against 15 barriers of small molecules on Ru, Rh, Ir and NiAl, derived from measurements (three are those of functionals that match molecular beams, one of them RPBE), the mean absolute error was 0.41 eV (46% of the mean size) in rev-vdW-DF2, 0.50 (55%) in r²SCAN+rVV10, 0.35 (39%) in optB88-vdW and 0.16 (18%) in RPBE. On average rev-vdW-DF2 put the 7 from the gas 0.56 eV (77%) too low, the 5 splittings on the surface 0.29 eV (31%) too low and the 3 recombinations 0.28 eV (22%) too high. In rev-vdW-DF2, 29 differences between them of over 0.2 eV (0.87 on average) were 58% off, and 86% had the right sign. So rev-vdW-DF2 missed our pass mark (0.2 eV and 25%, with differences under 50% off and 85% right in sign). RPBE met it. Trends between faces are barely tested. No measured case had a halogen, a precursor or a large ligand, or was on Mo or a silicide.", "Against 9 binding energies of H, O and small molecules on Ru, Rh and Ir, derived from measurements, the mean absolute error was 0.33 eV (29% of the mean size) in rev-vdW-DF2, 0.49 (43%) in r²SCAN+rVV10, 0.33 (29%) in optB88-vdW and 0.29 (25%) in RPBE. In rev-vdW-DF2, all of them were too strong. RPBE's error is mostly that of NH₃ and two alkanes, which it binds too weakly or not at all. In rev-vdW-DF2, 7 differences between them of over 0.2 eV (0.61 on average) were 25% off, and 100% had the right sign. So rev-vdW-DF2 missed our pass mark (0.2 eV and 25%, with differences under 50% off and 85% right in sign). Trends between faces are barely tested. No measured case had a halogen, a precursor or a large ligand, or was on Mo or a compound."], "this_network": {"fragments": 24, "steps": {"with a saddle": 28, "with an estimated top": 3, "dropped, since a fragment of theirs falls apart by itself": 1}, "layers": 4}, "how_steps_are_given": "Each functional's list is the reaction energy and the barrier (electronic, in eV), and log10 of the rate constant per second at 200, 300 and 400 °C. All are for the bare face, and count from reactants that lie apart, so crowding changes them. A rate is the constant times each reactant's coverage, and a landing's is for one site at its dose's pressure. The bonds and the prefactor are rev-vdW-DF2's, and the prefactor goes with the electronic barrier at 300 °C. The lists of fastest steps rank only scissions, chosen transfers and desorption, and not additions or most other reverse steps, which may be faster.", "cycle": {"simulation": "rev-vdW-DF2's at 400 °C", "outcome": "no growth of W, with solid W17O47 favoured", "route": "A closed route for one unit of film, which doesn't run at any useful rate. It's pieced together from the commonest steps in any of that simulation's cycles, with a preference for taking up a co-reactant and for ordinary by-products.", "net": {"reaction": "WF6(g) + 3 H2O(g) → W(s) + 3/2 O2(g) + 6 HF(g)", "electronic energy, and free energy at 200, 300 and 400 °C with each gas at 1 bar, in eV": {"rev-vdW-DF2": [10.03, 7.52, 7.04, 6.55], "r²SCAN+rVV10": [10.38, 7.86, 7.38, 6.9], "optB88-vdW": [10.39, 7.87, 7.39, 6.91], "RPBE": [9.56, 7.05, 6.57, 6.08]}, "agreement": "The functionals agree on the sign at 300 °C, where they differ by up to 0.82 eV, or 12% of its mean size.", "by_other_methods": {"about": "Enthalpy at 298 K, partly from measurement. The gases and the solid's free atoms are in each method, in Gaussians, with rev-vdW-DF2's vibrations. The atoms condense by their elements' measured enthalpies of sublimation (CRC Handbook, 2000), and a compound forms from its elements in rev-vdW-DF2. It has no spin–orbit coupling, whose lowering of a heavy atom would put deposition further downhill. No rate or simulation uses it. Against the tabulated enthalpies of 12 reductions of gaseous halides and oxides by H₂, the mean absolute error was 0.46 eV (20% of the mean size) in ωB97M-V, 0.55 (23%) in ωB97M(2) and 0.35 (15%) in CCSD(T). So ωB97M-V missed our pass mark (0.5 eV and 15%). On the 26 reactions by which the slabs' methods were checked, the mean absolute error was 0.72 eV (21% of the mean size) in ωB97M-V, 0.85 (25%) in ωB97M(2) and 0.32 (9.4%) in CCSD(T). On the 3 that burn ligands, the mean absolute error was 1.68 eV (2.7% of the mean size) in ωB97M-V, 1.68 (2.7%) in ωB97M(2) and 0.32 (2.1%) in CCSD(T) (on the 1 that gave a value). No scored case had Rh or Ir.", "enthalpy_at_25_°C_eV": {"CCSD(T)": 9.31, "ωB97M-V": 9.22, "ωB97M(2)": 9.59}}}, "doses": [{"dose": "WF6", "sum": "WF6(g) → W(s) + 6 F*", "steps": [{"step": "WF6(g) → WF6*", "rev-vdW-DF2": [-1.14, 0.0, 3.7, 3.6, 3.6], "r²SCAN+rVV10": [-1.62, 0.0, 3.7, 3.6, 3.6], "optB88-vdW": [-1.32, 0.0, 3.7, 3.6, 3.6], "RPBE": [-0.17, 0.0, 2.7, 2.5, 2.5]}, {"step": "WF6* → WF5* + F*", "rev-vdW-DF2": [-1.99, 0.0, 13.0, 13.1, 13.1], "r²SCAN+rVV10": [-2.14, 0.0, 13.0, 13.1, 13.1], "optB88-vdW": [-1.86, 0.0, 13.0, 13.1, 13.1], "RPBE": [-1.49, 0.0, 12.4, 12.1, 12.0], "bonds_at_the_saddle": "W–F 2.18 Å", "log10_prefactor": 13.1}, {"step": "WF5* → WF4* + F*", "rev-vdW-DF2": [-0.54, 0.29, 9.2, 9.8, 10.1], "r²SCAN+rVV10": [-0.55, 0.28, 9.3, 9.9, 10.2], "optB88-vdW": [-0.55, 0.28, 9.3, 9.9, 10.2], "RPBE": [-0.55, 0.35, 8.5, 9.2, 9.6], "bonds_at_the_saddle": "W–F 2.09 Å", "log10_prefactor": 12.3}, {"step": "WF4* → WF3* + F*", "rev-vdW-DF2": [-0.26, 0.67, 5.8, 7.1, 7.9], "r²SCAN+rVV10": [-0.26, 0.74, 5.1, 6.5, 7.4], "optB88-vdW": [-0.24, 0.67, 5.8, 7.1, 7.9], "RPBE": [-0.27, 0.73, 5.3, 6.6, 7.5], "bonds_at_the_saddle": "W–F 2.48 Å", "log10_prefactor": 13.0}, {"step": "WF3* → WF2* + F*", "rev-vdW-DF2": [-0.03, 0.67, 6.2, 7.4, 8.3], "r²SCAN+rVV10": [-0.02, 0.72, 5.6, 6.9, 7.9], "optB88-vdW": [-0.03, 0.66, 6.3, 7.5, 8.4], "RPBE": [0.12, 0.59, 7.0, 8.1, 8.8], "bonds_at_the_saddle": "W–F 2.92 Å", "log10_prefactor": 13.3}, {"step": "WF2* → WF* + F*", "rev-vdW-DF2": [0.23, 0.71, 5.9, 7.2, 8.1], "r²SCAN+rVV10": [0.23, 0.79, 5.0, 6.5, 7.5], "optB88-vdW": [0.23, 0.71, 5.9, 7.2, 8.2], "RPBE": [0.08, 0.51, 8.1, 9.0, 9.7], "bonds_at_the_saddle": "W–F 2.59 Å", "log10_prefactor": 13.5}, {"step": "WF* → W* + F*", "rev-vdW-DF2": [0.62, 0.96, 2.4, 4.1, 5.4], "r²SCAN+rVV10": [0.65, 1.06, 1.3, 3.2, 4.6], "optB88-vdW": [0.61, 0.93, 2.6, 4.4, 5.6], "RPBE": [0.86, 1.13, 0.5, 2.6, 4.1], "bonds_at_the_saddle": "W–F 3.23 Å", "log10_prefactor": 12.5}, {"step": "W* → W(s)", "reaction_energy_eV": {"rev-vdW-DF2": -1.3, "r²SCAN+rVV10": -1.36, "optB88-vdW": -1.22, "RPBE": -1.2}}]}, {"dose": "H2O", "sum": "3 H2O(g) + 6 F* → 3/2 O2(g) + 6 HF(g)", "steps": [{"step": "H2O(g) → H2O*", "times": "3", "rev-vdW-DF2": [-0.72, 0.0, 5.3, 5.2, 5.2], "r²SCAN+rVV10": [-0.86, 0.0, 5.3, 5.2, 5.2], "optB88-vdW": [-0.72, 0.0, 5.3, 5.2, 5.2], "RPBE": [-0.33, 0.0, 5.3, 5.2, 5.2]}, {"step": "H2O* + F* → HF* + OH*", "times": "3", "rev-vdW-DF2": [0.3, 0.47, 8.2, 9.0, 9.5], "r²SCAN+rVV10": [0.29, 0.46, 8.3, 9.0, 9.6], "optB88-vdW": [0.34, 0.49, 7.9, 8.7, 9.3], "RPBE": [0.37, 0.54, 7.3, 8.3, 8.9], "bonds_at_the_saddle": "O–H 2.06 Å, H–F 0.96 Å", "log10_prefactor": 13.1}, {"step": "OH* + F* → HF* + O*", "times": "3", "rev-vdW-DF2": [0.33, 0.34, 9.9, 10.4, 10.7], "r²SCAN+rVV10": [0.4, 0.4, 9.2, 9.8, 10.2], "optB88-vdW": [0.37, 0.37, 9.5, 10.1, 10.4], "RPBE": [0.15, 0.27, 10.6, 11.0, 11.2], "bonds_at_the_saddle": "F–H 1.10 Å, H–O 1.28 Å", "log10_prefactor": 13.4}, {"step": "HF* → HF(g)", "times": "6", "rev-vdW-DF2": [0.31, 0.31, 11.0, 11.5, 11.8], "r²SCAN+rVV10": [0.41, 0.41, 9.9, 10.6, 11.1], "optB88-vdW": [0.31, 0.31, 11.0, 11.5, 11.8], "RPBE": [0.04, 0.04, 13.0, 13.1, 13.1], "log10_prefactor": 14.2}, {"step": "2 O* → O2*, with no saddle by assumption", "times": "3/2", "note": "Many starts of O2* fell apart as they relaxed on the learned potential PET-MAD, so the simulation lets it split and rejoin with no saddle, beside any path that has one. DFT didn't test that.", "reaction_energy_eV": {"rev-vdW-DF2": 6.97, "r²SCAN+rVV10": 7.58, "optB88-vdW": 6.98, "RPBE": 6.43}}, {"step": "O2* → O2(g)", "times": "3/2", "rev-vdW-DF2": [1.62, 1.62, -0.9, 2.0, 4.0], "r²SCAN+rVV10": [1.41, 1.41, 1.3, 3.8, 5.5], "optB88-vdW": [1.65, 1.65, -1.2, 1.7, 3.7], "RPBE": [1.17, 1.17, 3.9, 5.9, 7.3], "log10_prefactor": 16.2}]}]}, "competing_reactions": {"fastest_steps_of_each_reactant_and_ligand": {"WF6*": [{"step": "WF6* → WF5* + F*", "values": "as above"}, {"step": "WF6* + H* → WF5* + HF*", "note": "Its top isn't a converged saddle, but is held where a learned potential's was. In DFT further bonds parted beyond its top.", "rev-vdW-DF2": [-0.37, 4.4, 5.8, 6.9], "r²SCAN+rVV10": [-0.33, 0.83, 3.8, 5.4, 6.5], "optB88-vdW": [-0.22, 4.4, 5.9, 6.9], "RPBE": [-0.05, 0.65, 5.7, 6.9, 7.8], "log10_prefactor": 12.6}, {"step": "WF6* → WF6(g)", "rev-vdW-DF2": [1.14, 1.14, 3.7, 5.6, 7.0], "r²SCAN+rVV10": [1.62, 1.62, -1.5, 1.4, 3.4], "optB88-vdW": [1.32, 1.32, 1.8, 4.1, 5.7], "RPBE": [0.17, 0.17, 13.0, 13.1, 13.1], "log10_prefactor": 15.7}], "H2O*": [{"step": "H2O* → OH* + H*", "rev-vdW-DF2": [-1.32, 0.46, 9.2, 9.7, 10.1], "r²SCAN+rVV10": [-1.53, 0.44, 9.3, 9.8, 10.2], "optB88-vdW": [-1.3, 0.5, 8.7, 9.3, 9.8], "RPBE": [-1.08, 0.61, 7.5, 8.4, 8.9], "bonds_at_the_saddle": "O–H 1.18 Å", "log10_prefactor": 13.7}, {"step": "H2O* + O* → 2 OH*", "rev-vdW-DF2": [-0.03, 0.37, 9.1, 9.6, 9.9], "r²SCAN+rVV10": [-0.12, 0.33, 9.4, 9.9, 10.2], "optB88-vdW": [-0.03, 0.39, 8.8, 9.4, 9.7], "RPBE": [0.22, 0.57, 6.9, 7.8, 8.4], "bonds_at_the_saddle": "O–H 1.19 Å, H–O 1.23 Å", "log10_prefactor": 12.8}, {"step": "H2O* → H2O(g)", "rev-vdW-DF2": [0.72, 0.72, 8.2, 9.3, 10.1], "r²SCAN+rVV10": [0.86, 0.86, 6.7, 8.2, 9.1], "optB88-vdW": [0.72, 0.72, 8.2, 9.4, 10.1], "RPBE": [0.33, 0.33, 12.4, 12.8, 13.1], "log10_prefactor": 15.7}]}, "the_precursor_alone": {"about": "One dose and purge of the precursor on the clean face at 400 °C, in rev-vdW-DF2's simulation.", "gases_given_off_less_taken_up_per_nm2": {"WF6(g)": -2.4, "WF5(g)": 0.21}, "left_on_each_nm2": {"F*": 13}, "doubt": "For its gases to leave at 400 °C, the model's crowding has to weaken their binding: WF5's by at least 1.1 eV. On a real face they may stay, or react in another way.", "one_of_its_routes": "WF6(g) → W(s) + 6 F*", "steps": [{"step": "WF6(g) → WF6*", "values": "as above"}, {"step": "WF6* → WF5* + F*", "values": "as above"}, {"step": "WF5* → WF4* + F*", "values": "as above"}, {"step": "WF4* → WF3* + F*", "values": "as above"}, {"step": "WF3* → WF2* + F*", "values": "as above"}, {"step": "WF2* → WF* + F*", "values": "as above"}, {"step": "WF* → W* + F*", "values": "as above"}, {"step": "W* → W(s)", "values": "as above"}]}, "by_thermodynamics": {"about": "Each reactant's most favourable overall reaction by itself or with the film, whatever its rate, among the calculated solids and this network's gases, by rev-vdW-DF2's free energy at 300 °C.", "WF6": "none", "H2O": {"reaction": "0.3617 W(s) + H2O(g) → 0.02128 W17O47(s) + H2(g)", "electronic energy, and free energy at 200, 300 and 400 °C with each gas at 1 bar, in eV": {"rev-vdW-DF2": [-0.67, -0.65, -0.61, -0.58], "r²SCAN+rVV10": [-0.68, -0.66, -0.62, -0.59], "optB88-vdW": [-0.85, -0.83, -0.79, -0.76], "RPBE": [-0.35, -0.33, -0.29, -0.26]}, "agreement": "The functionals agree on the sign at 300 °C, where they differ by up to 0.50 eV, or 87% of its mean size."}}, "decomposition_in_the_gas": {"method": "Single points in Gaussian bases in our DFT code, on PBE0-D3(BJ) structures, for the single steps that a search with the learned potential OrbMol-v2 found likeliest. Saddles have transition-state theory's rates, and bonds that break without one a ceiling, from rejoining at every collision. The rates are for 10 Pa of the vapour in 100 Pa of N2, and are forward ones alone, so less is lost where the products rejoin. Surfaces, chains and routes of several steps aren't counted, and can be far faster. Against 5 measured rates of silanes' and aluminium alkyls' eliminations at high pressure, the rates were off by a mean factor of 18.1 in ωB97M-V, 19.8 in PBE0-D3(BJ) and 86.0 in r²SCAN-D4. As free-energy barriers, in ωB97M-V, 8 differences between them of over 0.2 eV (0.68 on average) were 29% off, and 100% had the right sign. So ωB97M-V missed our pass mark (tenfold, with differences under 50% off and 85% right in sign). No transition metal's rate was checked, nor the slowing at low pressure. These rates aren't in the simulation.", "WF6": {"fastest_at_400_°C": "WF6 → WF5 + F", "log10 of a ceiling on the calculated channels' forward rate per second at 200, 300 and 400 °C": {"ωB97M-V": [-33.5, -24.4, -18.0], "PBE0-D3(BJ)": [-33.9, -24.7, -18.2], "r²SCAN-D4": [-38.8, -28.7, -21.6], "ωB97M(2)": [-34.9, -25.5, -18.9], "CCSD(T)": [-35.2, -25.7, -19.1]}}, "H2O": {"fastest_at_400_°C": "H2O → OH + H", "log10 of a ceiling on the calculated channels' forward rate per second at 200, 300 and 400 °C": {"ωB97M-V": [-45.4, -36.0, -29.4], "PBE0-D3(BJ)": [-44.1, -35.0, -28.5], "r²SCAN-D4": [-44.1, -34.9, -28.5], "ωB97M(2)": [-45.7, -36.3, -29.6], "CCSD(T)": [-45.7, -36.3, -29.6]}}}}, "simulated_growth": {"about": "Simulated every 25 °C. Growth is the metal's atoms a nm² in the last cycle, and counts from 0.15. It's unlimited, as in chemical vapour deposition, if it's over 30 or if a dose of the precursor by itself still deposits over a quarter as much after 200 to 1,900 s of it, on the shared steps, which lack any traps or routes that this cycle's add. That deposit may then still be changing, by tenfold or more. What one reactant deposits otherwise is named at about that share, and etching is a net loss of the metal. Such rates assume an endless supply of gas. Self-limited growth needn't be saturated, since the cycle may clear the residues that stop a reactant by itself. A window is where growth is self-limited, the metal's share of the deposit is within 9 at.% of the film's, the precursor doesn't go on depositing with its residues, and no foreign solid is named. One is named only if it's favoured at the end of every dose (in unlimited growth, of the precursor's), among the elements and the incomplete set of compounds, nearly all binary, that were calculated. The face also has to hold over one atom a nm² of each of its foreign elements, even if only in whole ligands, so a solid may be favoured within a window too. Of several, the one that gains most for each of its atoms is named, though another may be more stable. All four functionals put every checked deposition from a halide, a carbonyl or RuO4 too far uphill, by about half of its enthalpy's mean size, so a lack of growth, or etching, may be false even where they agree.", "doubt": "Near or below the simulated amounts of O*, DFT's layers rebuild the face or react, so their saturation is unsure, and a real face may go on reacting.", "rev-vdW-DF2": {"outcomes": {"50 to 650 °C": "no growth of W, with solid W17O47 favoured"}, "°C": [100, 150, 200, 250, 300, 350, 400], "W in a cycle": [0, 0, 0, 0, 0, 0, 0], "W from the precursor alone": [0, 0, 0, 0.028, 0.01, 0, 0], "at_400_°C_where_the_cycles_give_no_growth": {"left_on_each_nm2": {"O*": 14}}}, "r²SCAN+rVV10": {"outcomes": {"50 to 100 °C": "no growth of W, with solid WO2 favoured", "125 °C": "no growth of W, with solid W17O47 favoured", "150 °C": "no growth of W, with solid WO2 favoured", "175 to 650 °C": "no growth of W, with solid W17O47 favoured"}, "°C": [100, 150, 200, 250, 300, 350, 400], "W in a cycle": [0, 0, 0, 0, 0, 0, 0], "W from the precursor alone": [0, 0, 0, 0, 0.016, 0, 0], "at_400_°C_where_the_cycles_give_no_growth": {"left_on_each_nm2": {"O*": 14}}}, "optB88-vdW": {"outcomes": {"50 to 650 °C": "no growth of W, with solid W17O47 favoured"}, "°C": [100, 150, 200, 250, 300, 350, 400], "W in a cycle": [0, 0, 0, 0, 0, 0, 0], "W from the precursor alone": [0, 0, 0, 0.028, 0, 0, 0], "at_400_°C_where_the_cycles_give_no_growth": {"left_on_each_nm2": {"O*": 14}}}, "RPBE": {"outcomes": {"50 to 275 °C": "no growth of W", "300 to 650 °C": "no growth of W, with solid W17O47 favoured"}, "°C": [100, 150, 200, 250, 300, 350, 400], "W in a cycle": [0, 0, 0, 0, 0, 0, 0], "W from the precursor alone": [0, 0, 0.0093, 0.0079, -0.041, -0.28, -1.3], "at_400_°C_where_the_cycles_give_no_growth": {"left_on_each_nm2": {"O*": 14}}}, "rev-vdW-DF2, if every adsorbate crowds every other": {"50 to 125 °C": "no growth of W", "150 to 650 °C": "no growth of W, with solid W17O47 favoured"}, "rev-vdW-DF2, if a metal atom can join or leave the film with one halogen, as at a kink": {"50 to 650 °C": "no growth of W, with solid W17O47 favoured"}}, "one_simulated_cycle": {"about": "Cycle 100 of rev-vdW-DF2's simulation at 400 °C, on each nm². Only the largest amounts are given.", "doses": [{"dose": "WF6", "gases_given_off_less_taken_up": {}, "left_after_its_purge": {"O*": 14}}, {"dose": "H2O", "gases_given_off_less_taken_up": {}, "left_after_its_purge": {"O*": 14}}]}, "simulated_window_up_to_400_°C": {"rev-vdW-DF2": "none", "r²SCAN+rVV10": "none", "optB88-vdW": "none", "RPBE": "none", "agreement": "No functional has one.", "rev-vdW-DF2, if every adsorbate crowds every other": "none", "rev-vdW-DF2, if a metal atom can join or leave the film with one halogen, as at a kink": "none"}}